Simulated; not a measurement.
{"formula": "MnPd6Ag", "space_group": "P4/mmm", "property": "orbital make-up of the electronic states", "method": {"name": "r²SCAN, with Löwdin's projections of the states", "program": "our DFT code", "known_error": "In our tests on 61 crystals, our DFT code and VASP agreed within 0.05 eV on a centre and 1 point on a share nine times in ten, but another choice of orbitals often changes a share by 10 to 60% of itself, and typically moves a centre by 0.1 eV, or by 0.3 for an early metal's d and 0.7 for a metal's p."}, "notes": ["Our DFT code projects the states on free atoms' orbitals, made orthogonal by Löwdin's method, and our own script averages over energy, so counts and shares are approximate.", "A shell's centre is the mean energy of the middle 80% of its filled states, over all its element's atoms, and its marks are the means around their 10% and 90% points. Its count includes its share of the bonds, so a formally empty shell has one too.", "Energies are from the Fermi level, and states are counted down to −12 eV. A shell may have gaps between its marks, so its centre is a mean and needn't be a level. Weight in a distant band can pull a mark far out, and the centre too.", "Densities of states are of both spins, and are converged to about 5%, except beside narrow peaks and in dips. Those at the Fermi level are averaged over about 0.1 eV, so beside a steep edge they take in its tail.", "The rest of the states lies in shells that aren't named, such as most elements' outer s, or in no orbital, as between the atoms. Most metals' empty p shells aren't projected on, so their neighbours' counts and shares take in part of that weight.", "The remaining notes are on the crystal's structure and ground state.", "r²SCAN can give a metal moments that are too large, or that the real one lacks, and can choose the wrong order."], "structure": {"cell": {"a": 3.924, "c": 7.88}, "sites": [["Mn", "1a", 0, 0, 0], ["Pd", "1c", 0.5, 0.5, 0], ["Pd", "1d", 0.5, 0.5, 0.5], ["Pd", "4i", 0, 0.5, 0.2438], ["Ag", "1b", 0, 0, 0.5]], "relaxed_in": "r²SCAN", "starting_structure": "a calculated one from the Alexandria database"}, "values": {"filled_shells": {"Mn 3d": {"electrons_per_atom": 5.4, "centre_eV": -2.89, "lower_mark_eV": -4.6, "upper_mark_eV": -1.0}, "Pd 4d": {"electrons_per_atom": 9.4, "centre_eV": -2.48, "lower_mark_eV": -4.6, "upper_mark_eV": -0.7}, "Ag 4d": {"electrons_per_atom": 9.8, "centre_eV": -4.32, "lower_mark_eV": -5.3, "upper_mark_eV": -1.9}}, "states_at_the_fermi_level_per_eV_per_atom": 0.91, "mean_states_per_eV_per_atom_in_ranges_from_the_fermi_level": {"−1.5 to 0 eV": 1.63, "−0.3 to 0 eV": 1.02, "0 to 0.3 eV": 0.7, "0 to 1.5 eV": 0.36}, "shares_at_the_fermi_level_percent": {"Pd 4d": 84, "Mn 3d": 2, "Ag 4d": 1, "the rest": 13}, "states_at_the_fermi_level_per_eV_per_atom_of_its_element": {"Mn 3d": 0.15, "Pd 4d": 1.01, "Ag 4d": 0.092}}, "ground_state": {"method": "r²SCAN", "program": "our DFT code", "energy_above_hull_meV_per_atom": 14, "magnetic_order": "antiferromagnetic"}, "notes_on_the_results": {"notes": ["Within 1.5 eV of the Fermi level the density of states, per eV and atom and averaged over about 0.1 eV, is highest (2.30) at −0.85 eV. Within 1.5 eV of the Fermi level it is lowest (0.20) at +0.55 eV."]}, "run_times": {"this_property": ["Our DFT code, r²SCAN single point with density of states (16 atoms, 243 k-points, 1,445-point k-mesh for the density of states, spin-polarised): 42 s on 16 vCPUs (AMD EPYC)."]}}